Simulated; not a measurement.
{"formula": "Ba2SmCu3O7", "space_group": "Pmmm", "property": "surface energy and work function", "of": {"face": "(0 0 1)", "terminations": ["Ba, with O at 0.27 Å beneath it as cut", "Cu, with 2 O at 0.26 Å beneath it as cut"]}, "method": {"name": "r²SCAN on a slab", "program": "our DFT code", "known_error": "In our r²SCAN tests on four faces of Fe and Ni, work functions were 0.25 to 1.0 eV too low, and Fe's mean surface energy matched measurement; other magnets' are untested."}, "notes": ["The slab was started in the crystal's magnetic order, and no other was tried at the face.", "The surface stress is rough: in our test on one face of a metal, it went from 0.8 to 1.9 N/m with the mesh and the thickness.", "The moments are sizes, for each element's outermost atoms, however deep those lie. Each is within a sphere whose radius is about 0.4 of its atom's shortest bond, so a change in that bond at the face changes the value by that alone.", "The cut breaks 26.7 Ba–O (2.96 to 2.97 Å) and 6.7 Cu–O (2.25 Å) bonds per nm², for the two new faces together.", "The slab's two sides differ, so its energy and stress are their means, and any pair of numbers is in the order of the terminations.", "The slab is bare and stoichiometric. A learned potential (PET-OMat) chose its cut and starting positions, from which r²SCAN relaxed it, with its middle held. A reconstruction may have been missed, and no other thickness was tried.", "The remaining notes are on the crystal's structure and ground state.", "Sm is calculated as trivalent, with its 4f electrons held in the core, so their moment and levels are left out. Its PAW file is pslibrary's, regenerated with an added f projector that was set by agreement with VASP.", "Without a U, r²SCAN can turn an insulating oxide or halide with moments into a metal.", "r²SCAN can give a metal moments that are too large, or that the real one lacks, and can choose the wrong order."], "values": {"mean_surface_energy_J_per_m2": 0.8, "work_function_eV": [1.98, 5.84], "mean_tensile_surface_stress_averaged_over_directions_N_per_m": 1.7, "outer_atoms_move_out_from_slab_middle_A": [{"Ba": -0.18}, {"Cu": 0.0}], "moment_within_spheres_of_topmost_atoms_μB": [{"Cu": 0.01}, {"Cu": 0.27}], "their_moment_within_spheres_in_the_crystal_μB": [{"Cu": 0.02}, {"Cu": 0.42}]}, "structure": {"cell": {"a": 3.85, "b": 3.886, "c": 11.681}, "sites": [["Ba", "2q", 0, 0, 0.3191], ["Sm", "1a", 0, 0, 0], ["Cu", "1h", 0.5, 0.5, 0.5], ["Cu", "2t", 0.5, 0.5, 0.1494], ["O", "1d", 0.5, 0, 0.5], ["O", "2r", 0, 0.5, 0.1271], ["O", "2s", 0.5, 0, 0.1269], ["O", "2t", 0.5, 0.5, 0.342]], "relaxed_in": "r²SCAN", "starting_structure": "a measured one from the Crystallography Open Database", "slab": {"atoms": 26, "thickness_A": 11.7, "surface_cell": {"a": 5.47, "b": 5.47, "gamma": 90.5}}}, "ground_state": {"method": "r²SCAN", "program": "our DFT code", "energy_above_hull_meV_per_atom": 3, "magnetic_order_without_4f_moments": "antiferromagnetic"}, "run_times": {"this_property": ["The learned potential PET-OMat, first guess at the structure, which DFT may not use (26 atoms): 10 s on 4 vCPUs (AMD EPYC).", "The learned potential PET-OMat, screening and relaxations of candidate slabs, 4 runs: from 41 s (at most 96 atoms, 1 face) to 2.9 min (at most 140 atoms, 6 faces) on 16 vCPUs, summing to 7.2 min.", "Our DFT code, r²SCAN relaxation in a fixed cell, 4 runs (spin-polarised, cell with vacuum): from 54 s (26 atoms, 49 k-points, 4 steps) to 7.9 min (78 atoms, 15 k-points, 6 steps) on 16 vCPUs, summing to 15 min.", "Our DFT code, r²SCAN single point, 6 runs (spin-polarised): from 78 s (26 atoms, 100 k-points, cell with vacuum) to 5.2 min (78 atoms, 64 k-points, cell with vacuum) on 16 vCPUs, summing to 18 min.", "Our DFT code, r²SCAN single point with band energies (78 atoms, 64 k-points, bands at 15 k-points, spin-polarised, cell with vacuum): 8.3 min on 16 vCPUs (Intel Xeon).", "Together these used 13 vCPU-hours.", "These runs were for 3 cuts of its faces together."]}}